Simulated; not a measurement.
{"formula": "KCuMnCl6", "space_group": "C2", "property": "magnetic ground state among collinear orders", "method": {"name": "r²SCAN+U+rVV10 (U = 1.7 eV on Mn)", "program": "dft", "known_error": "On oxides and halides with a U in our tests, it told rightly whether a magnet has a net moment or is an antiferromagnet in 158 of 184, missed measured ordered moments by 0.3 μB on average, and gave an order to 10 of 11 that really have none. Its competing phases and elements may have used any of our builds. Put on one zero, their energies agreed within 0.13 meV per atom in nine of ten, but about one magnetic run in fifty ended in another state."}, "notes": ["The moments are spins alone, and a site's is that within a sphere whose radius is about 0.4 of its atom's shortest bond.", "A label such as Cl1 counts that element's sites, in the structure's order.", "r²SCAN binds monovalent Cu in halides too weakly against divalent Cu and the metal, by 0.3 to 0.5 eV for each Cu atom in our tests against measurement. So it makes the real CuCl, CuBr and CuI unstable, and halides with less Cu too stable."], "caution": "Some of these results are doubtful; see the notes after them.", "structure": {"cell": {"a": 6.77, "b": 10.241, "c": 6.741, "beta": 96.43}, "sites": [["K", "2a", 0, 0, 0], ["Cu", "2b", 0, 0.6879, 0.5], ["Mn", "2b", 0, 0.3459, 0.5], ["Cl", "4c", 0.1166, 0.5181, 0.7092], ["Cl", "4c", 0.1624, 0.2002, 0.7141], ["Cl", "4c", 0.1807, 0.8344, 0.6924]], "relaxed_in": "r²SCAN+U+rVV10 (U = 1.7 eV on Mn)", "starting_structure": "a calculated one from the Alexandria database"}, "values": {"magnetic_order": "ferromagnetic", "kind_of_order_is_decided_in_this_method": false, "net_moment_μB_per_formula_unit": 5.0, "magnetisation_T": 0.25, "site_moments_μB": {"Cu": 0.58, "Mn": 3.76, "Cl1": 0.03, "Cl2": -0.03, "Cl3": 0.11}, "list_of_orders": [{"order": "spins opposed in none of the Cu–Mn pairs at 3.50 Å, none at 3.75 Å and all of the Cu–Cu pairs at 6.74 Å", "energy_meV_per_magnetic_atom": -0.1}, {"order": "spins opposed in none of the Cu–Mn pairs at 3.50 Å, none at 3.75 Å and half of the Cu–Cu pairs at 6.74 Å", "energy_meV_per_magnetic_atom": -0.1}, {"order": "parallel spins", "energy_meV_per_magnetic_atom": 0}, {"order": "spins opposed in all of the Cu–Mn pairs at 3.50 Å, half at 3.75 Å and none of the Cu–Cu pairs at 6.74 Å", "energy_meV_per_magnetic_atom": 10.3}, {"order": "Cu opposed to Mn (spins opposed in all of the Cu–Mn pairs at 3.50 Å, all at 3.75 Å and none of the Cu–Cu pairs at 6.74 Å)", "energy_meV_per_magnetic_atom": 11.2}]}, "ground_state": {"method": "r²SCAN+U+rVV10", "program": "dft", "energy_above_hull_meV_per_atom": 45}, "notes_on_the_results": {"notes": ["By their coarse meshes of k-points, the list's energies can be several meV off.", "The magnetic order is undecided, since the lowest states are too close to rank with confidence. One of them has opposed spins and no net moment, and the values are for another.", "No state is clearly lower than this one, of those found from 16 collinear starts. The list's distances and energies, per Cu or Mn atom, are from rougher runs with fewer k-points, on the structure relaxed from parallel spins. With the full k-points, and relaxed only where that promised a gain, the best other state lies 0.1 meV per Cu or Mn atom lower. That is so slight that parallel spins are shown by convention. The gap depends on the order: in r²SCAN+U+rVV10 and on the same k-points, another state, with opposed spins and no net moment, has a gap that is 0.06 eV wider. The list leaves out further states, from +0.8 up.", "The electrons with a U may settle in several states, and this is the lowest that a search found in this cell.", "The crystal has moments on Cu, which has no U, and in our tests on such compounds the gap in r²SCAN+U+rVV10 was typically a third of HSE06's."]}}